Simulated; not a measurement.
{"formula": "Na2HoMoO4(PO4)", "space_group": "Ibca", "property": "phonon spectrum", "method": {"name": "harmonic phonons by finite displacements in r²SCAN", "program": "Our DFT code for the forces and phonopy 4.13 for the interpolation, with our own scripts for the force constants and sums", "known_error": "In our tests of r²SCAN, 11 of 136 crystals with a measured structure had an imaginary mode, and in 7 crystals whose lowest mode was at 20i to 73i cm⁻¹, VASP's lay within 9 cm⁻¹ of it."}, "notes": ["The LO–TO splitting is from Born charges and ε∞ found by perturbation theory in our DFT code with r²SCAN.", "The zone's boundary is listed only where a wave doubles the cell.", "A negative frequency is an imaginary one.", "Wavevectors q are in the reciprocal axes of the conventional cell.", "Our tests of these vibrations against measurement had no crystal with a partly filled 4f shell in the core.", "The remaining notes are on the crystal's structure and ground state.", "Ho is calculated as trivalent, with its 4f electrons held in the core, so their moment and levels are left out. Its PAW file is pslibrary's, regenerated with an added f projector that was set by agreement with VASP.", "The gap in r²SCAN is usually too narrow, but the 4f levels that are left out, above all Pr's and Tb's, can really lie inside a wide gap, and make the real one narrower still."], "caution": "Some of these results are doubtful; see the notes after them.", "values": {"has_imaginary_modes": null, "highest_frequency_cm-1": 1156, "optical_frequencies_at_gamma_cm-1": [32, 38, 41, 42, 47, 49, 54, 60, 61, 65, 66, 73, 75, 77, 79, 79, 81, 91, 94, 96, 97, 99, 100, 103, 108, 108, 112, 120, 122, 123, 127, 131, 133, 137, 139, 142, 143, 143, 163, 164, 166, 167, 168, 169, 171, 173, 173, 174, 177, 184, 188, 190, 191, 198, 199, 204, 206, 211, 214, 215, 218, 219, 228, 233, 235, 236, 237, 238, 239, 243, 243, 244, 259, 265, 273, 274, 276, 307, 308, 309, 312, 315, 318, 320, 323, 324, 328, 332, 337, 340, 341, 346, 359, 361, 363, 369, 370, 370, 371, 376, 381, 387, 397, 409, 416, 474, 481, 496, 519, 524, 533, 544, 547, 562, 569, 591, 602, 612, 627, 628, 645, 795, 797, 828, 831, 834, 835, 853, 866, 873, 882, 886, 925, 929, 929, 932, 933, 972, 976, 977, 979, 981, 993, 1019, 1031, 1055, 1057, 1069, 1084, 1085, 1087, 1088, 1150], "frequencies_at_zone_boundary_cm-1": {"q = (0, 0, 1)": [-9, 9, 24, 36, 43, 48, 48, 50, 56, 58, 59, 60, 67, 71, 75, 81, 85, 85, 87, 89, 90, 93, 98, 100, 103, 106, 108, 108, 112, 120, 122, 122, 123, 126, 127, 129, 130, 133, 137, 137, 141, 145, 148, 151, 158, 161, 161, 164, 164, 165, 171, 180, 183, 193, 196, 201, 205, 205, 206, 211, 212, 212, 217, 225, 228, 230, 233, 239, 239, 240, 242, 243, 245, 249, 253, 254, 262, 275, 277, 292, 308, 308, 312, 314, 316, 318, 319, 325, 329, 332, 333, 336, 338, 338, 350, 357, 359, 363, 367, 368, 370, 377, 380, 381, 388, 389, 409, 416, 472, 482, 497, 520, 524, 535, 543, 544, 562, 575, 591, 601, 612, 627, 632, 645, 794, 797, 828, 831, 848, 850, 853, 873, 879, 883, 907, 930, 931, 932, 933, 933, 972, 976, 978, 979, 981, 993, 1019, 1031, 1055, 1056, 1072, 1080, 1084, 1088, 1110, 1156], "q = (1/2, 1/2, 0)": [6, 6, 32, 32, 55, 55, 57, 57, 64, 64, 69, 69, 73, 73, 77, 77, 79, 79, 89, 89, 95, 95, 102, 102, 106, 106, 108, 108, 122, 122, 129, 129, 131, 131, 137, 137, 143, 143, 144, 144, 152, 152, 159, 159, 161, 161, 166, 166, 173, 173, 179, 179, 188, 188, 195, 195, 202, 202, 208, 208, 213, 213, 220, 220, 223, 223, 232, 232, 239, 239, 243, 243, 247, 247, 250, 250, 270, 270, 274, 274, 314, 314, 316, 316, 317, 317, 318, 318, 325, 325, 326, 326, 346, 346, 350, 350, 361, 361, 366, 366, 382, 382, 384, 384, 393, 393, 394, 394, 492, 492, 493, 493, 542, 542, 542, 542, 579, 579, 580, 580, 629, 629, 630, 630, 810, 810, 829, 829, 844, 844, 856, 856, 890, 890, 892, 892, 931, 931, 931, 931, 973, 973, 973, 973, 1029, 1029, 1030, 1030, 1068, 1068, 1071, 1071, 1102, 1102, 1104, 1104], "q = (1/2, 0, 1/2)": [25, 25, 28, 28, 36, 36, 55, 55, 59, 59, 71, 71, 76, 76, 79, 79, 81, 81, 85, 85, 87, 87, 95, 95, 113, 113, 118, 118, 124, 124, 126, 126, 131, 131, 138, 138, 143, 143, 144, 144, 150, 150, 155, 155, 161, 161, 168, 168, 172, 172, 184, 184, 192, 192, 194, 194, 201, 201, 208, 208, 214, 214, 219, 219, 227, 227, 230, 230, 238, 238, 243, 243, 246, 246, 254, 254, 263, 263, 275, 275, 312, 312, 315, 315, 317, 317, 321, 321, 323, 323, 327, 327, 345, 345, 350, 350, 363, 363, 364, 364, 381, 381, 385, 385, 392, 392, 395, 395, 484, 484, 503, 503, 542, 542, 543, 543, 578, 578, 580, 580, 622, 622, 636, 636, 816, 816, 818, 818, 853, 853, 862, 862, 866, 866, 904, 904, 929, 929, 932, 932, 973, 973, 973, 973, 1017, 1017, 1055, 1055, 1068, 1068, 1071, 1071, 1078, 1078, 1114, 1114], "q = (0, 1/2, 1/2)": [27, 27, 39, 39, 48, 48, 54, 54, 60, 60, 65, 65, 67, 67, 75, 75, 79, 79, 86, 86, 95, 95, 98, 98, 102, 102, 104, 104, 111, 111, 117, 117, 125, 125, 128, 128, 134, 134, 141, 141, 148, 148, 153, 153, 158, 158, 168, 168, 172, 172, 178, 178, 187, 187, 190, 190, 201, 201, 209, 209, 213, 213, 223, 223, 226, 226, 233, 233, 235, 235, 238, 238, 248, 248, 263, 263, 272, 272, 287, 287, 309, 309, 313, 313, 317, 317, 323, 323, 326, 326, 333, 333, 339, 339, 356, 356, 363, 363, 366, 366, 375, 375, 380, 380, 391, 391, 413, 413, 476, 476, 508, 508, 528, 528, 546, 546, 567, 567, 597, 597, 624, 624, 638, 638, 796, 796, 830, 830, 842, 842, 864, 864, 877, 877, 916, 916, 932, 932, 932, 932, 973, 973, 979, 979, 986, 986, 1026, 1026, 1056, 1056, 1074, 1074, 1091, 1091, 1139, 1139]}, "dispersion_cm-1": {"(ζ, 0, 0)": {"ζ = 0": [0, 0, 0, 32, 38, 42, 42, 49, 54, 58, 60, 61, 65, 66, 73, 77, 77, "…", 1084, 1086, 1087, 1088, 1150], "ζ = 1/2*": [14, 25, 26, 26, 39, 47, 52, 53, 58, 60, 68, 68, 75, 77, 79, "…", 1073, 1076, 1080, 1114, 1114], "ζ = 1": [-9, 9, 24, 36, 43, 48, 48, 50, 56, 58, 59, 60, 67, 71, 75, "…", 1080, 1084, 1088, 1110, 1156]}, "(0, ζ, 0)": {"ζ = 0": [0, 0, 0, 35, 38, 41, 42, 47, 49, 54, 60, 65, 65, 73, 75, 77, 79, "…", 1085, 1087, 1088, 1137, 1150], "ζ = 1/2*": [20, 30, 42, 44, 47, 47, 51, 52, 60, 62, 63, 64, 67, 70, 70, "…", 1079, 1083, 1095, 1132, 1148], "ζ = 1": [-9, 9, 24, 36, 43, 48, 48, 50, 56, 58, 59, 60, 67, 71, 75, "…", 1080, 1084, 1088, 1110, 1156]}, "(0, 0, ζ)": {"ζ = 0": [0, 0, 0, 32, 38, 41, 42, 47, 49, 54, 60, 61, 66, 69, 73, 75, 77, "…", 1084, 1085, 1088, 1109, 1150], "ζ = 1/2*": [11, 14, 22, 24, 42, 44, 49, 50, 50, 56, 57, 59, 69, 70, 73, "…", 1083, 1084, 1088, 1110, 1153], "ζ = 1": [-9, 9, 24, 36, 43, 48, 48, 50, 56, 58, 59, 60, 67, 71, 75, "…", 1080, 1084, 1088, 1110, 1156]}}, "density_of_states": {"bin_width_cm-1": 100, "percent_of_modes": [15, 21, 15, 17, 3, 6, 3, 0, 6, 6, 6, 1], "percent_imaginary": "<0.1"}, "mean_frequency_cm-1": null, "zero_point_energy_meV_per_atom": null, "vibrational_entropy_J_per_K_mol_atoms": null, "isochoric_heat_capacity_J_per_K_mol_atoms": null}, "structure": {"cell": {"a": 6.847, "b": 12.029, "c": 17.937}, "sites": [["Na", "16f", 0.0086, 0.0544, 0.1538], ["Ho", "8d", 0.25, 0.3207, 0], ["Mo", "8e", 0, 0.25, 0.3222], ["P", "8d", 0.25, 0.0679, 0], ["O", "16f", 0.0375, 0.1297, 0.7687], ["O", "16f", 0.0743, 0.1477, 0.0073], ["O", "16f", 0.2108, 0.228, 0.3788], ["O", "16f", 0.2391, 0.0082, 0.5685]], "relaxed_in": "r²SCAN", "starting_structure": "a calculated one from the Materials Project"}, "ground_state": {"method": "r²SCAN", "program": "our DFT code", "energy_above_hull_meV_per_atom": 21, "magnetic_order_without_4f_moments": "none"}, "notes_on_the_results": {"notes": ["The force constants are from frozen waves at 5 distinct wavevectors, on a superlattice that is at least 13 Å across. One more wave was calculated, where the interpolation was imaginary.", "It isn't settled whether any mode is imaginary. The lowest calculated mode is 9i cm⁻¹ at q = (1/3, 0, 1). That mode's stiffness is within the calculation's noise of zero. It has 41% of its kinetic energy on Na, 27% on Mo and 25% on O. Na moves furthest.", "The optical frequencies at Γ are without the shift of the longitudinal modes, which takes none above the highest.", "The sums over the modes don't count as values, since they need every mode to be real, which is in doubt. With every imaginary mode taken as a real one of the same size, the sums over the zone give a mean frequency of 393 cm⁻¹, a zero-point energy of 73.2 meV per atom, and at 298 K an entropy of 22.9 and a heat capacity of 18.3 J/(K·mol of atoms). The lowest gap in the spectrum runs from 416 to 472 cm⁻¹.", "The dispersion's lines are in the reciprocal axes of the conventional cell, and run from Γ up to the wave that doubles the primitive cell. A point with * is interpolated, which is least sure for the lowest branches, and can make a real mode imaginary. At ζ = 0 the longitudinal modes have their shift for that direction. Here the interpolation may well make the lowest modes too soft. Only the lowest and the highest modes are listed, and … stands for the rest."]}, "run_times": {"this_property": ["Our DFT code, r²SCAN single point, 223 runs: from 14 s (52 atoms, 24 k-points) to 3.6 min (156 atoms, 8 k-points) on 16 vCPUs, summing to 5.5 h.", "Our DFT code, r²SCAN DFPT permittivity and Born charges with their ground state (52 atoms, 16 k-points): 9.8 min on 16 vCPUs (Intel Xeon 6975P-C).", "phonopy, phonon spectrum and thermal properties from given force constants (52 atoms): 16 s on 4 vCPUs (AMD EPYC).", "phonopy, phonon density of states from given force constants (52 atoms): 5 s on 4 vCPUs (AMD EPYC).", "phonopy, phonon dispersion from given force constants (52 atoms): 3 s on 4 vCPUs (AMD EPYC).", "Together these used 90 vCPU-hours."]}}